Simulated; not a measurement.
{"material": "amorphous Si₂₅Se₆₀Te₁₅", "family": "infrared chalcogenide glasses", "design": {"base": "Se", "second": "Te", "second_percent": 15, "third": "Si", "third_percent": 25, "fourth": null, "fourth_percent": 0}, "nominal_atomic_percent": {"Se": 60.0, "Si": 25.0, "Te": 15.0}, "method": "One cell of this glass, which learned potentials quenched from the melt and DFT then relaxed. One cell's values scatter about the glass's. The melts were cooled under a load, which was chosen to bring six trial glasses near their measured densities. So fast a quench leaves more disorder than a real glass has, and the composition may really crystallise or unmix. VASP then calculated the cells in r²SCAN+rVV10 at one k-point, without spin. A learned potential proposes how the ions follow a strain or a field, and directions in which it slides are pinned. That can leave one cell's modulus a fifth too high. The moduli are Voigt's averages, an upper bound. Neighbours are counted within 0.4 Å of the sum of their covalent radii but not across four-membered rings, and their means are over the atoms. The mean bond length averages each kind of bond's median. The formation energy is from the elements' crystals and molecules, with no correction. The electrons' responses are plain r²SCAN's. The spectrum is of independent electrons on a finer mesh, with the empty bands raised by HSE06's shift. Tauc's line is fitted where α is 100,000 to 400,000 per cm. The index is at 1550 nm, from that spectrum alone. The index leaves out the defects' absorption, below the Tauc gap or under 0.25 eV in r²SCAN. A nearly gapless cell's index can be a fifth from the others'.", "check_against_measurements": {"summary": "Against measurements on chalcogenide films and glasses, this method's mean error, and its root-mean-square error in a change, were: density 3% low and 4% (32 cases, and 1 with no value); Young's modulus 14% low and 20% (32 cases); index 7% high and 11% (18 cases); dielectric constant κ 4% high and 24% (8 cases, and 2 with no value); Tauc gap 22% low and 29% (27 cases). Over amorphous materials of all sorts, they were 1% high and 2% for 50 bond lengths, and 1% high and 13% for 53 coordination numbers. Between like materials the Tauc gap did no better than predicting no change. There were too few cases to judge dielectric constant κ. No formation energy or thermal conductivity was compared.", "properties": {"density": {"bar": "met", "least_change_taken_as_resolved": "10%"}, "Young's modulus": {"bar": "missed, with an error in a change of 20%, against a bar of 13% and 44% for predicting no change", "least_change_taken_as_resolved": "22%"}, "refractive index": {"bar": "missed, with an error in a change of 11%, against a bar of 3.5% and 22% for predicting no change", "least_change_taken_as_resolved": "13%"}, "mean bond length": {"bar": "missed, with an error in a change of 2.7% among films, against a bar of 2% and 22% for predicting no change", "least_change_taken_as_resolved": "4%"}, "mean coordination number": {"bar": "missed, with an error in a change of 13% (15% among films), against a bar of 10% and 69% for predicting no change", "least_change_taken_as_resolved": "17%"}}, "failed": {"Tauc gap, between like materials": "an error in a change of 29%, against a bar of 9% and 24% for predicting no change"}}, "atoms_in_the_cell": {"Se": 60, "Si": 25, "Te": 15}, "density_g_per_cm3": 3.834, "youngs_modulus_gpa": 13.572, "mean_coordination": 2.5, "mean_bond_length_angstrom": 2.356, "formation_energy_ev_per_atom": -0.264, "bulk_modulus_gpa": 10.82, "shear_modulus_gpa": 5.257, "failures": [], "structure_from_the_learned_potential": {"cubic_cell_side_angstrom": 14.788, "positions_angstrom": {"Se": [[14.004, 4.717, 6.654], [3.867, 3.687, 7.969], [8.802, 8.441, 13.294], [5.29, 12.51, 2.414], [7.273, 14.487, 11.29], [13.707, 13.083, 13.366], [3.349, 9.864, 0.189], [9.541, 5.447, 6.296], [7.688, 5.161, 12.831], [1.786, 3.892, 4.374], [8.11, 10.889, 10.694], [13.023, 14.431, 10.08], [8.978, 13.572, 2.041], [1.59, 12.868, 1.469], [6.906, 5.442, 9.055], [9.041, 3.365, 1.149], [13.11, 3.675, 14.504], [3.978, 0.134, 8.855], [0.394, 13.131, 4.872], [3.991, 12.018, 6.116], [5.983, 7.454, 0.412], [0.132, 6.823, 13.441], [14.25, 6.915, 3.577], [7.145, 13.223, 7.96], [8.333, 10.14, 1.539], [3.166, 1.33, 1.55], [5.263, 8.897, 3.528], [6.009, 4.71, 5.258], [7.463, 2.255, 8.131], [11.812, 11.603, 4.796], [1.42, 6.723, 9.825], [0.955, 1.567, 7.463], [8.472, 6.714, 3.04], [9.226, 0.115, 5.66], [14.047, 9.471, 6.952], [9.643, 12.327, 13.468], [6.549, 0.967, 14.755], [3.793, 0.662, 12.605], [2.198, 7.202, 5.77], [2.65, 6.688, 1.988], [1.144, 1.432, 0.341], [7.171, 8.053, 6.424], [7.547, 11.586, 4.932], [11.895, 7.307, 0.308], [12.69, 13.571, 1.789], [3.642, 7.169, 9.217], [6.637, 1.572, 3.357], [9.731, 7.927, 9.169], [11.476, 5.97, 11.893], [11.77, 9.712, 11.956], [4.325, 4.04, 14.585], [3.574, 1.01, 5.084], [14.007, 1.914, 3.941], [5.845, 12.251, 13.571], [12.244, 0.6, 4.838], [10.261, 2.106, 2.76], [14.34, 10.096, 0.7], [11.35, 11.571, 8.522], [1.839, 10.049, 3.702], [14.23, 13.291, 7.056]], "Si": [[12.872, 5.803, 13.686], [3.232, 1.585, 7.243], [6.099, 3.983, 7.44], [7.046, 8.351, 2.24], [4.456, 1.758, 14.5], [1.562, 7.81, 3.658], [8.394, 6.697, 7.824], [7.504, 11.924, 2.695], [0.601, 5.704, 5.148], [7.706, 12.488, 12.261], [4.873, 12.955, 8.01], [13.065, 13.364, 4.053], [7.242, 0.422, 6.781], [5.619, 12.78, 4.662], [9.623, 10.35, 12.335], [12.903, 11.438, 6.833], [4.223, 8.271, 1.577], [0.254, 2.88, 5.719], [1.634, 10.581, 1.496], [10.978, 7.868, 13.068], [5.746, 0.308, 5.029], [14.286, 12.388, 0.681], [8.675, 0.566, 3.47], [7.739, 6.232, 5.139], [5.812, 14.476, 13.037]], "Te": [[1.241, 10.289, 8.391], [10.181, 2.225, 13.917], [9.757, 9.889, 7.414], [1.428, 5.15, 11.969], [8.66, 3.064, 11.782], [0.915, 3.998, 0.149], [11.496, 2.825, 8.35], [13.622, 3.553, 10.137], [1.026, 12.475, 12.028], [4.061, 11.616, 10.006], [4.944, 8.974, 10.451], [10.693, 0.516, 9.506], [0.71, 9.886, 11.054], [5.19, 4.895, 12.34], [13.395, 1.466, 11.881]]}}, "structure_relaxed_by_dft": {"cubic_cell_side_angstrom": 14.713, "positions_angstrom": {"Se": [[13.951, 4.791, 6.692], [3.767, 3.684, 7.915], [8.823, 8.39, 13.224], [5.251, 12.442, 2.405], [7.156, 14.418, 11.141], [13.588, 12.971, 13.296], [3.255, 9.851, 0.176], [9.426, 5.317, 6.191], [7.85, 5.101, 12.679], [1.741, 3.862, 4.382], [8.108, 10.806, 10.608], [12.809, 14.239, 10.088], [8.936, 13.535, 2.013], [1.548, 12.858, 1.46], [6.816, 5.461, 8.97], [8.968, 3.359, 1.064], [13.113, 3.592, 14.41], [3.903, 0.119, 8.85], [0.372, 13.123, 4.795], [3.941, 11.903, 6.108], [5.948, 7.548, 0.282], [0.242, 6.757, 13.433], [14.216, 6.931, 3.579], [7.071, 13.142, 7.91], [8.377, 10.109, 1.55], [3.245, 1.361, 1.639], [5.265, 8.881, 3.476], [5.868, 4.703, 5.196], [7.327, 2.253, 8.115], [11.75, 11.519, 4.711], [1.397, 6.698, 9.794], [0.889, 1.543, 7.473], [8.368, 6.604, 2.918], [9.118, 0.169, 5.634], [13.954, 9.361, 6.929], [9.602, 12.331, 13.351], [6.651, 1.035, 14.578], [3.722, 0.647, 12.668], [2.254, 7.185, 5.774], [2.677, 6.657, 1.981], [1.237, 1.423, 0.418], [7.146, 8.018, 6.303], [7.52, 11.56, 4.913], [11.886, 7.222, 0.312], [12.608, 13.635, 1.778], [3.626, 7.17, 9.195], [6.516, 1.541, 3.293], [9.717, 7.827, 9.054], [11.568, 5.972, 11.775], [11.769, 9.716, 11.912], [4.423, 4.063, 14.55], [3.479, 0.959, 5.087], [13.808, 1.997, 3.994], [5.839, 12.198, 13.494], [12.1, 0.61, 4.884], [10.145, 2.18, 2.75], [14.168, 10.081, 0.864], [11.222, 11.52, 8.426], [1.898, 10.035, 3.722], [14.16, 13.186, 6.994]], "Si": [[12.896, 5.733, 13.614], [3.159, 1.563, 7.241], [5.997, 3.986, 7.381], [7.028, 8.331, 2.158], [4.517, 1.784, 14.49], [1.616, 7.794, 3.664], [8.342, 6.641, 7.714], [7.477, 11.883, 2.673], [0.624, 5.713, 5.158], [7.664, 12.445, 12.129], [4.797, 12.868, 8.003], [12.95, 13.345, 4.029], [7.132, 0.432, 6.756], [5.557, 12.702, 4.661], [9.618, 10.323, 12.274], [12.813, 11.335, 6.763], [4.2, 8.274, 1.531], [0.2, 2.905, 5.759], [1.578, 10.576, 1.531], [11.009, 7.83, 12.989], [5.656, 0.306, 4.995], [14.156, 12.37, 0.709], [8.588, 0.598, 3.433], [7.651, 6.164, 5.033], [5.784, 14.426, 12.958]], "Te": [[1.153, 10.262, 8.408], [10.312, 2.166, 13.883], [9.694, 9.816, 7.305], [1.492, 5.085, 11.913], [8.943, 3.047, 11.649], [1.037, 3.981, 0.136], [11.55, 2.715, 8.21], [13.474, 3.486, 10.154], [0.999, 12.218, 12.061], [3.952, 11.509, 9.982], [4.87, 8.914, 10.513], [10.54, 0.529, 9.444], [0.684, 9.635, 11.046], [5.358, 4.772, 12.279], [13.299, 1.33, 11.855]]}}, "run_times": ["melt and quench on a learned NEP in LAMMPS, and an anneal on PET-MAD-S 1.6, 6 runs (100 atoms): 828 to 1,254 s each on 4 vCPUs (AMD EPYC).", "r²SCAN+rVV10 relaxation in VASP, 6 runs (100 atoms): 381 to 926 s each on 16 vCPUs (AMD EPYC, Intel Xeon).", "r²SCAN response to a field in VASP, 4 runs (100 atoms): 1,078 to 2,632 s each on 16 vCPUs (AMD EPYC, Intel Xeon).", "r²SCAN+rVV10 force constants in VASP, 4 runs (100 atoms): 447 to 548 s each on 16 vCPUs (AMD EPYC, Intel Xeon).", "r²SCAN+rVV10 elastic constants in VASP, 6 runs (100 atoms): 773 to 1,281 s each on 16 vCPUs (AMD EPYC, Intel Xeon).", "HSE06 levels in VASP, 4 runs (100 atoms): 130 to 207 s each on 16 vCPUs (AMD EPYC).", "r²SCAN optical spectrum in VASP, 4 runs (100 atoms): 491 to 1,062 s each on 16 vCPUs (AMD EPYC)."]}